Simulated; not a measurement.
{"formula": "NiGeO3", "space_group": "Pmma", "property": "band gap and magnetic moments under pressure", "method": {"name": "r²SCAN+U (U = 2.4 eV on Ni), from cells of slightly less and more volume with the shape and atoms relaxed, at 0 K", "program": "dft", "known_error": "In our tests of r²SCAN on nine mostly stiff crystals without moments, the gap's dE/d ln V was on average 1.0 eV from the measured one and its dE/dP 7 meV per GPa, though a soft crystal's error per GPa can be many times that, and those tests say nothing of a magnet's slopes."}, "notes": ["The remaining notes are on the crystal's structure and ground state.", "In our tests on oxides of divalent Mn or Ni, the gap in r²SCAN with a U was mostly too narrow, by up to 1.8 eV.", "r²SCAN+U can choose the wrong magnetic order, or give one to a crystal that really has none."], "caution": "Some of these results are doubtful; see the notes after them.", "structure": {"cell": {"a": 7.802, "b": 3.007, "c": 4.713}, "sites": [["Ni", "2a", 0, 0, 0], ["Ge", "2f", 0.25, 0.5, 0.4694], ["O", "2e", 0.25, 0, 0.6889], ["O", "4j", 0.0751, 0.5, 0.2424]], "relaxed_in": "r²SCAN+U (U = 2.4 eV on Ni)", "starting_structure": "a calculated one from the Open Quantum Materials Database"}, "values": {"gap_slope_with_pressure_meV_per_GPa": null, "gap_slope_with_log_volume_eV": null, "least_direct_gap_slope_with_log_volume_eV": -0.23, "log_moment_slope_with_log_volume": 0.04, "hydrostatic_bulk_modulus_GPa": 59.6}, "ground_state": {"method": "r²SCAN+U", "program": "dft", "energy_above_hull_meV_per_atom": 118, "band_gap_eV": 1.79, "magnetic_order": "antiferromagnetic"}, "notes_on_the_results": {"notes": ["With 2% less and more volume (steps of 0.02 in ln V), and the shape and atoms relaxed, in the same magnetic order, the pressure changes by +1.28 and −1.10 GPa, which is a bulk modulus of 59.6 GPa. Each 1% of volume changes a by 0.92%, b by 0.00% and c by 0.08%.", "The r²SCAN+U gap changes by −31 meV when squeezed and by +40 meV when stretched. Those make no single slope. The squeezed side alone gives a dE/d ln V of 1.56 eV and the stretched side 2.01, and neither counts as a result.", "The least direct gap changes by +8 meV when squeezed and by −1 meV when stretched, so its dE/d ln V is −0.23 eV and its dE/dP is 3.9 meV per GPa. The two sides differ, so that slope is rough.", "The integral of the spin density's size, which is 0.39 μB per atom, changes by −0.08% when squeezed and by +0.08% when stretched, so d ln m/d ln V is 0.04.", "A slope of under 1 eV in the volume is within the method's error, so even its sign is unsure.", "The remaining notes are on the crystal's structure and ground state.", "Another structure of this formula, one built by analogy with a form of MnGeO₃, in space group R-3, lies 92 meV per atom below the crystal."]}, "run_times": {"this_property": ["r²SCAN+U relaxation in a fixed cell, 6 runs (20 atoms, 180 k-points, spin-polarised): from 18 s (2 steps) to 32 s (4 steps) on 16 vCPUs (AMD EPYC), summing to 2.3 min.", "r²SCAN+U single point with band energies, 3 runs (20 atoms, 180 k-points, bands at 39 k-points, spin-polarised): 15 to 16 s each on 16 vCPUs (AMD EPYC), summing to 47 s.", "Together these used 50 vCPU-minutes."]}}